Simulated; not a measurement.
{"formula": "Ce2MnO2Te2", "space_group": "C2/m", "property": "band gap", "method": {"name": "HSE06, without phonons or spin–orbit coupling", "program": "dft", "known_error": "In our tests on 44 magnetic insulators of 3d metals, HSE06 missed the measured gap, mostly an edge of absorption, by 0.7 eV on average, and was usually too wide."}, "notes": ["Whether the gap is direct is judged in the zone of the magnetic cell, which is twice as large as the crystal's primitive cell and folds its bands.", "Spin–orbit coupling, which is left out, splits a partly filled f shell, and may change this gap markedly.", "The remaining notes are on the crystal's structure and ground state.", "r²SCAN leaves the 4f electron of trivalent Ce at the Fermi level, which can make an insulator a metal. A partly filled 4f shell has several states in r²SCAN, and a calculation can end in one that is up to 0.1 eV per atom above the lowest.", "r²SCAN can choose the wrong magnetic order, or give one to a crystal that really has none."], "values": {"band_gap_eV": 2.0, "gap_type": "direct", "least_direct_gap_eV": 2.0, "band_gap_with_spin_orbit_eV": null}, "structure": {"cell": {"a": 11.856, "b": 4.071, "c": 7.671, "beta": 122.54}, "sites": [["Ce", "4i", 0.1944, 0, 0.7673], ["Mn", "2a", 0, 0, 0], ["O", "4i", 0.1961, 0, 0.0748], ["Te", "4i", 0.4366, 0, 0.6757]], "relaxed_in": "r²SCAN", "starting_structure": "a calculated one from the Alexandria database"}, "ground_state": {"method": "r²SCAN", "program": "dft", "energy_above_hull_meV_per_atom": 44, "band_gap_eV": 0.67, "band_gap_with_spin_orbit_eV": 0.64, "magnetic_order": "antiferromagnetic"}, "notes_on_the_results": {"notes": ["HSE06 with spin–orbit coupling isn't set up here for magnets. The change that the coupling makes in r²SCAN would leave a gap of 1.96 eV, but what it does to this partly filled shell there needn't hold in HSE06."]}, "run_times": {"this_property": ["HSE06 single point with band energies (14 atoms, 36 k-points, bands at 7 k-points, spin-polarised): 29 min on 16 vCPUs (Intel Xeon)."]}}